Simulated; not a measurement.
{"material": "amorphous B₅₀Si₅₀ oxynitride with 23% N", "family": "silicate glasses and oxynitrides", "design": {"base": "B", "second": "Si", "second_percent": 50, "third": null, "third_percent": 0, "fourth": null, "fourth_percent": 0, "nitrogen": 23}, "nominal_atomic_percent": {"B": 19.46, "N": 14.05, "O": 47.03, "Si": 19.46}, "method": "One cell of this glass, which learned potentials quenched from the melt and DFT then relaxed. One cell's values scatter about the glass's. Springs kept the hot anions from pairing. So fast a quench leaves more disorder than a real glass has, and the composition may really crystallise or unmix. VASP then calculated the cells in r²SCAN+rVV10 at one k-point, without spin. A cell counts as relaxed if no force is over 0.15 eV/Å. A learned potential proposes how the ions follow a strain or a field, and directions in which it slides are pinned. That can leave one cell's modulus a fifth too high. The moduli are Voigt's averages, an upper bound. Neighbours are counted within 1.32 times the cation's usual distance to its three nearest anions, and their means are over the cations. The mean bond length averages each kind of bond's median. The formation energy is from the elements' crystals and molecules, whose runs had their own cutoff and k-meshes, with no correction. The electrons' responses are plain r²SCAN's. The spectrum is of independent electrons on a finer mesh, with the empty bands raised by HSE06's shift. Tauc's line is fitted where α is 30,000 to 200,000 per cm, and no gap is given where it ends well below the cells' lowest transitions. The index is at 633 nm, from ε∞ in a finite field, with that spectrum's dispersion.", "check_against_measurements": {"summary": "Against measurements on dense films and bulk glasses of oxides and oxynitrides, this method's mean error, and its root-mean-square error in a change, were: density 1% low and 5% (45 cases); Young's modulus 18% low and 21% (29 cases); index 1% high and 3% (34 cases); dielectric constant κ 3% low and 37% (76 cases); Tauc gap 13% low and 23% (31 cases, and 1 with no value). Over amorphous materials of all sorts, they were 1% high and 2% for 50 bond lengths, and 1% high and 13% for 53 coordination numbers. No formation energy or thermal conductivity was compared.", "properties": {"density": {"bar": "met", "least_change_taken_as_resolved": "12%"}, "Young's modulus": {"bar": "missed, with an error in a change of 21% (23% among films), against a bar of 11% and 64% for predicting no change", "least_change_taken_as_resolved": "26%"}, "refractive index": {"bar": "missed, with an error in a change of 4.1% among films, against a bar of 3.5% and 19% for predicting no change", "least_change_taken_as_resolved": "7%"}, "dielectric constant κ": {"bar": "missed, with an error in a change of 37% (45% among films), against a bar of 15% and 90% for predicting no change", "least_change_taken_as_resolved": "57%"}, "Tauc gap": {"bar": "missed, with an error in a change of 23%, against a bar of 9% and 39% for predicting no change", "least_change_taken_as_resolved": "26%"}, "mean bond length": {"bar": "missed, with an error in a change of 2.7% among films, against a bar of 2% and 22% for predicting no change", "least_change_taken_as_resolved": "4%"}, "mean coordination number": {"bar": "missed, with an error in a change of 13% (15% among films), against a bar of 10% and 69% for predicting no change", "least_change_taken_as_resolved": "17%"}}}, "caution": "Some of these results are doubtful; see the notes after them.", "atoms_in_the_cell": {"B": 18, "N": 14, "O": 46, "Si": 20}, "density_g_per_cm3": 2.059, "youngs_modulus_gpa": 44.382, "mean_coordination": 3.447, "mean_bond_length_angstrom": 1.549, "formation_energy_ev_per_atom": -2.236, "static_dielectric_constant": 4.134, "refractive_index": 1.547, "tauc_gap_ev": 5.723, "bulk_modulus_gpa": 29.809, "shear_modulus_gpa": 17.727, "electronic_dielectric_constant": 2.355, "hse06_gap_between_levels_at_gamma_ev": 4.246, "failures": [], "structure_from_the_learned_potential": {"cubic_cell_side_angstrom": 11.115, "positions_angstrom": {"B": [[2.297, 2.833, 6.402], [3.171, 10.894, 5.939], [2.913, 4.201, 4.258], [5.235, 10.058, 5.677], [5.679, 1.7, 2.433], [7.838, 1.85, 10.192], [10.903, 2.488, 4.55], [4.503, 0.919, 7.686], [5.241, 8.145, 1.093], [0.947, 6.083, 7.58], [0.956, 0.188, 4.678], [9.803, 3.803, 2.793], [0.507, 4.809, 4.091], [0.367, 6.894, 5.205], [0.941, 7.291, 9.836], [0.418, 9.528, 8.81], [7.231, 8.085, 2.446], [4.3, 0.159, 3.578]], "N": [[2.846, 3.433, 5.437], [1.205, 10.754, 8.916], [1.646, 2.233, 7.484], [5.373, 1.805, 7.944], [6.412, 4.308, 6.998], [3.702, 10.839, 2.447], [7.55, 5.081, 0.376], [0.192, 8.555, 9.883], [10.918, 3.624, 3.654], [1.732, 11.016, 5.876], [10.651, 8.919, 1.752], [3.486, 0.083, 7.37], [6.054, 9.509, 6.479], [4.21, 10.652, 4.985]], "O": [[7.279, 0.65, 10.044], [10.983, 0.567, 10.949], [0.373, 8.005, 4.429], [5.998, 5.209, 9.619], [6.446, 7.11, 7.632], [1.408, 6.635, 8.751], [4.038, 8.633, 0.808], [0.891, 6.878, 6.473], [9.324, 0.226, 2.223], [6.902, 1.195, 2.046], [8.504, 8.665, 7.1], [7.692, 6.796, 2.349], [11.019, 9.277, 7.547], [2.266, 1.535, 10.667], [9.979, 2.431, 5.568], [8.903, 2.155, 10.984], [5.116, 1.303, 3.606], [7.365, 2.958, 9.445], [1.848, 5.002, 3.896], [0.293, 3.025, 0.525], [9.178, 10.557, 8.816], [8.251, 5.381, 8.713], [7.851, 1.898, 6.959], [5.184, 2.682, 1.62], [8.08, 9.12, 2.681], [8.878, 2.814, 2.605], [5.879, 7.366, 0.121], [9.476, 6.997, 0.375], [8.059, 1.077, 4.419], [10.889, 5.769, 4.7], [0.608, 4.734, 7.571], [2.069, 8.601, 2.492], [4.813, 5.174, 1.037], [6.937, 9.288, 9.114], [4.005, 4.218, 3.421], [5.904, 8.375, 2.268], [0.923, 6.805, 0.029], [8.543, 9.772, 0.175], [9.507, 11.04, 6.263], [2.032, 10.145, 0.39], [0.563, 10.424, 3.741], [2.749, 3.648, 1.171], [9.666, 5.004, 2.13], [1.874, 3.887, 9.728], [10.718, 2.665, 9.167], [0.669, 1.491, 4.374]], "Si": [[8.298, 1.323, 2.834], [0.898, 3.432, 8.507], [9.533, 9.87, 7.371], [1.416, 0.145, 10.567], [8.669, 5.973, 1.342], [6.604, 2.773, 7.507], [5.957, 5.779, 0.118], [7.971, 10.286, 9.864], [10.84, 7.925, 0.347], [8.824, 1.329, 5.815], [6.935, 8.67, 7.571], [10.488, 2.083, 10.694], [1.803, 0.476, 7.53], [1.858, 3.052, 0.012], [6.768, 5.585, 7.913], [3.015, 9.64, 1.617], [7.584, 4.541, 9.912], [9.165, 9.822, 1.701], [0.636, 8.934, 3.127], [4.179, 3.918, 1.855]]}}, "structure_relaxed_by_dft": {"cubic_cell_side_angstrom": 11.083, "positions_angstrom": {"B": [[2.318, 2.812, 6.4], [3.166, 10.818, 5.912], [2.913, 4.197, 4.28], [5.255, 10.047, 5.626], [5.676, 1.696, 2.413], [7.797, 1.834, 10.18], [10.854, 2.493, 4.569], [4.501, 0.871, 7.694], [5.238, 8.154, 1.082], [0.957, 6.054, 7.553], [0.961, 0.201, 4.658], [9.769, 3.802, 2.808], [0.488, 4.825, 4.11], [0.37, 6.911, 5.195], [0.96, 7.238, 9.813], [0.428, 9.474, 8.781], [7.227, 8.077, 2.447], [4.284, 0.174, 3.549]], "N": [[2.894, 3.406, 5.444], [1.214, 10.701, 8.891], [1.649, 2.21, 7.474], [5.316, 1.797, 8.009], [6.348, 4.281, 6.975], [3.665, 10.892, 2.403], [7.529, 5.078, 0.354], [0.199, 8.501, 9.846], [10.863, 3.64, 3.689], [1.732, 10.966, 5.851], [10.635, 8.88, 1.75], [3.495, 0.032, 7.341], [6.082, 9.55, 6.459], [4.196, 10.591, 4.939]], "O": [[7.253, 0.626, 10.039], [10.934, 0.555, 10.904], [0.399, 8.037, 4.443], [5.96, 5.203, 9.577], [6.395, 7.093, 7.581], [1.432, 6.58, 8.731], [4.044, 8.661, 0.789], [0.916, 6.862, 6.455], [9.32, 0.235, 2.185], [6.89, 1.18, 2.003], [8.488, 8.605, 7.079], [7.682, 6.789, 2.335], [10.999, 9.237, 7.514], [2.251, 1.533, 10.635], [9.906, 2.415, 5.564], [8.861, 2.157, 10.971], [5.138, 1.291, 3.6], [7.33, 2.941, 9.427], [1.835, 5.006, 3.978], [0.281, 3.013, 0.533], [9.157, 10.509, 8.792], [8.209, 5.364, 8.655], [7.758, 1.843, 6.925], [5.182, 2.7, 1.625], [8.077, 9.11, 2.701], [8.85, 2.806, 2.61], [5.877, 7.37, 0.111], [9.463, 6.961, 0.349], [8.028, 1.029, 4.382], [10.827, 5.811, 4.674], [0.588, 4.711, 7.533], [2.099, 8.583, 2.502], [4.809, 5.193, 1.042], [6.92, 9.231, 9.092], [3.983, 4.244, 3.411], [5.898, 8.375, 2.262], [0.959, 6.773, 0.054], [8.525, 9.707, 0.176], [9.469, 10.991, 6.241], [1.991, 10.11, 0.401], [0.566, 10.433, 3.689], [2.753, 3.648, 1.155], [9.643, 4.992, 2.119], [1.846, 3.886, 9.698], [10.663, 2.659, 9.137], [0.664, 1.509, 4.409]], "Si": [[8.279, 1.311, 2.806], [0.882, 3.412, 8.471], [9.51, 9.82, 7.345], [1.403, 0.144, 10.536], [8.649, 5.956, 1.328], [6.529, 2.744, 7.473], [5.943, 5.784, 0.102], [7.948, 10.238, 9.84], [10.827, 7.889, 0.344], [8.76, 1.299, 5.792], [6.916, 8.641, 7.541], [10.439, 2.076, 10.669], [1.816, 0.454, 7.507], [1.843, 3.053, 0.014], [6.716, 5.568, 7.865], [3.009, 9.643, 1.613], [7.557, 4.523, 9.865], [9.159, 9.789, 1.696], [0.658, 8.927, 3.116], [4.172, 3.933, 1.855]]}}, "notes_on_the_results": {"known_limit": "Over the 6 cells of amorphous B₅₀Si₅₀ oxynitride with 23% N, 10 of the 116 B atoms have only two neighbours. The learned potential's fast quench often leaves such atoms, so boron's coordination here, and the properties that depend on it, needn't be a real glass's."}, "run_times": ["melt and quench on the learned potential PET-MAD-S 1.6 (with VASP's single points, to correct its pressure), 6 runs (98 to 103 atoms): 5,808 to 8,683 s each on 4 vCPUs (AMD EPYC).", "r²SCAN+rVV10 relaxation in VASP, 6 runs (98 to 103 atoms): 261 to 765 s each on 16 vCPUs (AMD EPYC, Intel Xeon).", "r²SCAN response to a field in VASP, 4 runs (98 to 100 atoms): 813 to 1,705 s each on 16 vCPUs (AMD EPYC).", "r²SCAN response to a field in VASP (again, by damped steps, as the Born charges had missed their sum rule), 2 runs (98 to 100 atoms): 809 to 1,367 s each on 16 vCPUs (AMD EPYC, Intel Xeon).", "r²SCAN+rVV10 force constants in VASP, 4 runs (98 to 100 atoms): 458 to 718 s each on 16 vCPUs (AMD EPYC, Intel Xeon).", "r²SCAN+rVV10 elastic constants in VASP, 6 runs (98 to 103 atoms): 692 to 1,135 s each on 16 vCPUs (AMD EPYC, Intel Xeon).", "HSE06 levels in VASP, 4 runs (98 to 100 atoms): 89 to 145 s each on 16 vCPUs (AMD EPYC).", "r²SCAN optical spectrum in VASP, 4 runs (98 to 100 atoms): 376 to 505 s each on 16 vCPUs (AMD EPYC, Intel Xeon)."]}